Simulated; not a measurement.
{"formula": "Sr2Cu3O5", "space_group": "Cmmm", "property": "Bader charges", "method": {"name": "r²SCAN, with Bader's analysis of the density", "program": "our DFT code", "known_error": "In our tests on over 100 crystals, our DFT code's and VASP's mean charges of an element differed by 0.01 e in the median, and by about 0.3 e at most, in perchlorates, where our DFT code's match a calculation with all the electrons."}, "notes": ["Sites are numbered by element in the order of the structure's list, and are given only where an element's atoms differ by 0.05 e or more.", "A Bader charge is not an oxidation state: in a salt it's usually smaller, and in an alloy it also counts how the atoms share the space.", "Our own script averages the atoms' charges, and gives any maximum of the density on a bond between two like atoms of a non-metal or metalloid to those atoms.", "The remaining notes are on the crystal's structure and ground state.", "r²SCAN can choose the wrong magnetic order, or give one to a crystal that really has none."], "caution": "The crystal's structure or ground state is in some doubt; see the notes after the results.", "values": {"mean_charges_e": {"Sr": 1.59, "Cu": 1.03, "O": -1.25}, "charges_of_unlike_sites_e": {"Cu1": 0.99, "Cu2": 1.05, "O1": -1.29, "O2": -1.19, "O3": -1.3}, "mean_basin_volumes_Å3": {"Sr": 15.6, "Cu": 12.1, "O": 12.8}}, "structure": {"cell": {"a": 3.916, "b": 19.347, "c": 3.473}, "sites": [["Sr", "4i", 0, 0.1017, 0], ["Cu", "2c", 0.5, 0, 0.5], ["Cu", "4j", 0, 0.3009, 0.5], ["O", "2d", 0, 0, 0.5], ["O", "4j", 0, 0.203, 0.5], ["O", "4j", 0, 0.3998, 0.5]], "relaxed_in": "r²SCAN", "starting_structure": "a calculated one from the Materials Project"}, "ground_state": {"method": "r²SCAN", "program": "our DFT code", "energy_above_hull_meV_per_atom": 7, "magnetic_order": "antiferromagnetic"}, "notes_on_the_results": {"notes": ["The remaining notes are on the crystal's structure and ground state.", "Learned potentials relaxed some other structures of this formula and put them higher, and DFT didn't calculate them, so one may still be lower.", "Without a U, the gap in r²SCAN of a compound with moments on an open d shell can be several times too narrow."]}, "run_times": {"this_property": ["Our DFT code, r²SCAN single point with Bader charges (20 atoms, 147 k-points, spin-polarised): 26 s on 16 vCPUs (AMD EPYC)."]}}